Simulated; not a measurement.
{"formula": "Sr3AlAs3", "space_group": "Cmce", "property": "point defect", "of": {"defect": "O on As's site", "site": ["As", "8f", 0, 0.2096, 0.3976]}, "method": {"name": "r²SCAN+rVV10 supercell at one k-point, searched from several starting structures in PBEsol, corrected for its size, and set against HSE06's band edges", "program": "VASP 6.6.1, with our DFT code for the band edges and the permittivity, and pydefect 0.10.1 for the correction"}, "notes": ["Charges from +1 to −1 were calculated, in a supercell of 56 atoms whose images lie 10.1 Å apart. There, at one mean-value k-point, away from Γ, VASP relaxed twelve defect structures with PBEsol, and then, with r²SCAN+rVV10, the best at each charge that the defect held. A relaxation stops, often at its first step in the second functional, once it is predicted to gain under 4 meV more in the first or 8 meV in the second, and that gain is counted. One that runs out of steps may have up to 50 meV left. The size correction (after Kumagai and Oba) uses a static permittivity of 14.7 to 16.5 by axis. Of two sites it is on the one that is lowest at a charge of +1, by 0.45 eV in PBEsol. Its other charges were started only there, and on another site its levels may differ.", "O₂ is taken as no richer than at 1000 K and 1 bar, and all else is at 0 K.", "Only the nearest neighbours are listed, so longer bonds may be left out.", "The remaining notes are on the crystal's structure and ground state.", "The gap in r²SCAN+rVV10 is typically 20 to 30% too narrow, by our tests."], "caution": "The crystal's structure or ground state is in some doubt; see the notes after the results.", "values": {"host_band_gap_eV": 1.58, "stable_charges": [1, -1], "transition_levels": [{"charges": "+1/-1", "above_valence_band_eV": 1.33, "below_conduction_band_eV": 0.25}], "formation_energy_with_fermi_level_at_valence_band_top_eV": {"+1": 0.28, "-1": 2.93}, "formation_energy_with_fermi_level_in_mid_gap_eV": 1.07, "growth_for_these_energies": {"favours_the_defect": "most", "chemical_potentials_from_elements_at_0_K_eV": {"O": -5.62, "As": -2.06}, "in_equilibrium_with": ["solid Sr₃As₂ (structure by analogy)", "solid SrAl₄ from the Materials Project", "solid Sr₂Al₆O₁₁ from the Materials Project"]}}, "structure": {"cell": {"a": 19.129, "b": 6.564, "c": 12.688}, "sites": [["Sr", "8f", 0, 0.174, 0.1512], ["Sr", "16g", 0.1769, 0.1877, 0.8687], ["Al", "8d", 0.4153, 0, 0], ["As", "8f", 0, 0.2096, 0.3976], ["As", "16g", 0.1586, 0.2042, 0.6201]], "relaxed_in": "r²SCAN+rVV10", "starting_structure": "a measured one from the Crystallography Open Database"}, "ground_state": {"method": "r²SCAN+rVV10", "program": "our DFT code", "energy_above_hull_meV_per_atom": 0, "magnetic_order": "none"}, "notes_on_the_results": {"notes": ["Aligned by the mean electrostatic potential, HSE06's valence-band top lies 0.23 eV below r²SCAN+rVV10's, and its conduction-band bottom 0.10 eV above r²SCAN+rVV10's, whose gap is 1.26 eV with the supercell's settings. Unless it is said below, a deep level stays put while those edges move, so its depth changes by that edge's shift.", "The level (+1/−1) takes more than one electron at once (negative U), and there the charge 0 lies 0.22 eV higher by a hydrogen-like estimate.", "At a charge of +1, it has 2 Al at 1.84 Å and 2 Sr at 2.77 to 3.08 Å, where As had 2 Al at 2.49 Å and 5 Sr at 3.11 to 3.47 Å (of which 3 Sr are now 3.88 to 3.93 Å away), and lies 0.8 Å off the site. At a charge of −1, it has 1 Al at 1.78 Å and 3 Sr at 2.39 to 2.47 Å, where As had 2 Al at 2.49 Å and 5 Sr at 3.11 to 3.47 Å (of which 2 Sr are now 4.16 to 4.70 Å away and 1 Al is now 3.73 Å away), and lies 1.4 Å off the site, and one Al atom has moved 1.1 Å towards the defect's site.", "The remaining notes are on the crystal's structure and ground state.", "Learned potentials relaxed some other structures of this formula and put them higher, and DFT didn't calculate them, so one may still be lower."], "on_the_method": {"known_error": "Twenty donors' levels were 0.15 eV from measured ones on average, but the seven deeper than 0.1 eV were 0.4 off and the worst 1.4; formation energies were 0.5 eV off for Schottky and Frenkel pairs, nearly all in halides, and a like calculation of neutral oxygen vacancies was 0.8 eV off."}}, "run_times": {"this_property": ["Our DFT code, r²SCAN single point (28 atoms, 12 k-points): 18 s on 4 vCPUs (AMD EPYC).", "Our DFT code, r²SCAN single point (28 atoms, 48 k-points): 16 s on 16 vCPUs (AMD EPYC).", "Our DFT code, r²SCAN single point with band energies (28 atoms, 12 k-points, bands at 31 k-points): 17 s on 16 vCPUs (AMD EPYC).", "Our DFT code, r²SCAN single point with band energies (28 atoms, 12 k-points, bands at 4 k-points): 22 s on 4 vCPUs (AMD EPYC).", "Our DFT code, HSE06 single point (28 atoms, 12 k-points): 2.5 min on 32 vCPUs (AMD EPYC).", "Our DFT code, r²SCAN single point with band energies (28 atoms, 45 k-points, bands at 4 k-points): 46 s on 4 vCPUs (Intel Xeon 6975P-C).", "Our DFT code, r²SCAN DFPT Γ-point phonons, permittivity and Born charges with their ground state (28 atoms, 45 k-points, further k-points of its own for the field's response): 18 min on 16 vCPUs (AMD EPYC).", "pydefect, finite-size charge corrections, 15 runs: 2 to 5 s each on 4 vCPUs (AMD EPYC), summing to 39 s.", "Its runs, timed or not, include those on the perfect crystal, and any on an element, but not those behind its hull of competing phases."]}}